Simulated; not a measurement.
{"material": "amorphous SiO₂/largely crystalline HfO₂ with an oxide layer of Ti", "family": "dipole layers between amorphous silica and largely crystalline hafnia", "design": {"dopant": "Ti", "codopant": null, "share": 50}, "added_cations_1e14_per_cm2": {"Ti": 7.26}, "method": "Learned potentials made this structure. NEP89 quenched the two films, and PET-MAD relaxed them, and then, with every mass set to 25 u, melted the middle of the stack at 5000 K, held it at 3200 K for 4.5 ps, cooled it to 1400 K in 9 ps and then to 100 K, and relaxed it. r²SCAN at 500 eV (PAW, Γ point, dipole correction) then relaxed it for up to 12 steps, towards 0.12 eV/Å. Atoms tagged 0 stayed where the potentials put them, and those tagged 2 moved as one body. The undoped stacks' and crystalline oxides' values were calculated beforehand in the DFT code, with the same PAW files. A threshold shift is the vacuum step of a blank, which is the same stack with a layer of HfO₂, less this stack's.", "check_against_measurements": "This method missed its check: for six elements, differences between mean shifts were 0.32 V off, where 0.25 was allowed and predicting no change gives 0.44. That supports a large change's direction, and not its size. The other quantities are unchecked. Measured with Ti alone, in other stacks: about +0.25 V for 1 nm of its oxide (Maeng et al., Applied Physics Letters 96, 082905, 2010).", "limits": "There is no silicon channel, gate metal or fixed charge, and the layer was put at the interface by hand. The potentials have no explicit long-range electrostatics. PET-MAD's energies favour large dipoles more than r²SCAN's do, so it probably exaggerates differences between layers. The slab's free faces can set its gap. The melt's height is fixed by an assumed volume for each oxide, which the added thickness mostly repeats.", "note": "This is one small glass. Its step scatters from glass to glass by 0.6 to 1.2 V, depending on the layer, so only the mean of many is a prediction. A state's shares are as the DFT code divides it among the atoms, and another division would give other shares.", "zero_of_the_shifts": "The blank only adds HfO₂ to HfO₂, which should shift nothing, yet its vacuum step lies 0.26 ± 0.05 V from that of the stack with no layer, for an unknown cause. So the zero of these shifts is unsure by about that much, and those from the blank were mostly more negative than the measured ones. This layer's mean shift is negative from the blank and positive from the stack with no layer, so the calculation doesn't show which way it moves a threshold.", "threshold_shift_of_all_cells_V": {"mean": -0.029, "standard_error": 0.062, "cells": 127, "mean_from_the_stack_with_no_layer": 0.234}, "r2SCAN": {"vacuum_step_hafnia_less_silica_eV": -1.793, "slab_gap_eV": 3.314, "highest_filled_state_shares": {"O": 0.95, "Si": 0.01, "Hf": 0.03, "Ti": 0.01}, "lowest_empty_state_shares": {"O": 0.18, "Si": 0.0, "Hf": 0.04, "Ti": 0.78}, "threshold_shift_V": -0.131, "largest_force_left_eV_per_angstrom": 0.078, "dopants": {"Ti": {"effective_coordination_number": 4.48, "oxygen_bond_angstrom": 1.871, "share_of_its_oxygens_on_Si": 0.31, "share_of_its_oxygens_on_Hf": 0.66}}, "Si_O_Si_bridges": 43, "oxygens_on_one_Si": 10, "O_O_bonds": 0}, "structure_from_the_learned_potentials": {"cell_angstrom": [10.5, 10.5, 29.0], "elements": "O O O O O Si O Si O O O O Si O Si O Si O Si O O O O Si O Si Si Si O Si O O O Si O Si Si O Si Si O O Si O O Si O Si O O O O O O O Si Si O O O O Si O O O O O O Si O O Si O O O O Hf O Hf Hf Hf Hf O O O O O O O Hf O O O O O O Hf O Hf Hf O O O O O O Hf O O O O Hf O Hf O O O Hf O Hf O O O O Hf O O O O O Hf Hf Hf O O Hf Hf O O Hf O Hf Hf Hf O O O O Ti O O Ti O Ti O Ti O O O O Ti O O Ti O O Ti Ti", "tags": "111010001010100110011111111010010001111111010010001100111010000001000010112111222221212221211121221211112122112121212222221122122212111112112112111111111111111111111111", "positions_angstrom": [[6.069, 9.283, 9.686], [2.465, 7.6, 9.806], [5.971, 5.521, 11.236], [7.817, 4.798, 8.04], [9.577, 2.973, 12.54], [1.522, 1.25, 6.29], [5.402, 3.393, 7.783], [4.64, 0.647, 6.421], [10.173, 3.948, 15.146], [2.52, 8.545, 5.47], [4.08, 4.385, 9.841], [1.077, 5.396, 6.77], [4.946, 10.468, 9.45], [9.558, 6.74, 8.002], [8.636, 4.002, 6.884], [9.266, 1.067, 9.077], [2.573, 7.388, 11.388], [3.071, 0.876, 6.176], [10.462, 2.067, 8.643], [3.45, 8.46, 12.246], [1.674, 8.723, 14.121], [7.63, 7.085, 9.546], [3.857, 7.662, 18.328], [7.395, 4.699, 11.392], [10.338, 0.743, 11.444], [0.477, 7.889, 13.361], [3.275, 8.484, 13.874], [1.106, 8.886, 6.187], [6.836, 3.166, 11.296], [4.436, 5.568, 5.788], [0.708, 10.421, 5.727], [0.453, 2.789, 10.042], [4.964, 9.688, 5.787], [10.241, 6.297, 6.582], [1.336, 2.779, 5.684], [8.044, 8.921, 13.289], [4.456, 4.928, 11.312], [7.703, 0.784, 11.286], [6.365, 1.646, 11.555], [9.052, 0.343, 10.508], [3.3, 5.99, 11.673], [8.666, 4.968, 10.358], [2.011, 4.146, 6.316], [8.812, 9.299, 10.117], [1.316, 8.785, 7.814], [4.153, 4.334, 8.268], [5.212, 1.137, 10.538], [5.995, 3.208, 6.259], [0.04, 7.7, 5.804], [4.352, 5.691, 7.409], [1.05, 7.43, 11.912], [9.642, 8.76, 13.128], [7.597, 3.036, 6.153], [9.241, 5.176, 5.915], [3.359, 10.003, 9.549], [0.271, 2.332, 11.63], [7.395, 8.497, 10.296], [9.753, 3.099, 7.625], [7.237, 8.488, 11.944], [5.626, 4.54, 5.394], [3.855, 8.33, 7.708], [4.02, 8.399, 6.079], [4.667, 7.1, 5.342], [5.421, 1.825, 5.655], [1.115, 1.322, 7.835], [4.168, 9.694, 14.438], [2.792, 3.655, 7.67], [5.012, 0.698, 8.005], [2.661, 8.774, 8.731], [3.067, 4.83, 5.274], [4.222, 3.8, 12.455], [8.626, 5.834, 8.97], [7.475, 7.985, 14.487], [4.505, 5.072, 17.825], [2.221, 1.959, 23.724], [7.84, 5.274, 15.299], [3.963, 9.302, 19.653], [0.587, 10.448, 18.265], [7.47, 8.357, 23.297], [2.219, 5.77, 22.202], [0.47, 8.358, 23.3], [0.47, 3.106, 23.299], [7.47, 6.884, 21.909], [9.104, 1.008, 16.273], [0.469, 9.608, 21.715], [0.586, 2.492, 18.028], [0.471, 1.635, 21.91], [5.721, 7.212, 23.723], [0.471, 4.358, 21.717], [5.711, 6.723, 18.43], [9.218, 9.651, 23.671], [3.303, 1.909, 14.58], [5.78, 8.242, 19.821], [7.475, 7.889, 17.902], [9.219, 1.959, 23.723], [9.194, 5.405, 20.081], [3.971, 8.357, 23.301], [7.469, 1.634, 21.909], [6.446, 4.281, 16.285], [5.719, 5.77, 22.201], [2.278, 6.255, 16.8], [2.255, 5.535, 19.875], [7.454, 5.371, 18.068], [3.917, 0.056, 18.08], [2.22, 7.21, 23.726], [9.428, 6.879, 16.454], [5.719, 0.521, 22.199], [9.22, 7.21, 23.725], [5.672, 0.226, 20.042], [9.212, 8.256, 19.866], [3.968, 4.356, 21.718], [9.239, 6.73, 18.492], [7.469, 9.608, 21.714], [2.269, 1.414, 18.515], [3.968, 9.607, 21.716], [2.137, 8.325, 19.983], [2.217, 9.652, 23.674], [2.219, 0.522, 22.2], [0.47, 6.885, 21.91], [9.22, 0.522, 22.198], [5.72, 1.961, 23.724], [5.719, 4.402, 23.676], [9.298, 0.196, 20.062], [9.096, 2.884, 19.509], [7.47, 3.106, 23.3], [3.97, 1.634, 21.911], [0.527, 7.789, 18.361], [3.97, 6.883, 21.913], [7.468, 4.357, 21.716], [2.217, 4.401, 23.676], [7.399, 4.004, 19.585], [9.22, 5.771, 22.201], [7.478, 9.382, 19.611], [2.221, 2.998, 19.854], [5.701, 2.87, 19.842], [5.621, 1.367, 18.297], [4.016, 4.022, 19.529], [9.219, 4.4, 23.673], [2.317, 0.294, 20.139], [9.445, 1.232, 18.257], [5.72, 9.652, 23.673], [0.4, 3.98, 19.527], [0.542, 5.561, 15.831], [3.97, 3.106, 23.301], [7.495, 2.85, 14.832], [7.998, 5.078, 12.825], [0.194, 5.222, 17.979], [7.478, 0.314, 18.218], [3.804, 5.718, 15.751], [4.781, 4.238, 15.225], [5.812, 6.461, 16.321], [2.145, 6.908, 18.613], [3.77, 7.101, 14.572], [7.64, 6.991, 15.916], [2.318, 4.736, 14.8], [2.875, 3.395, 13.614], [1.618, 2.719, 12.463], [3.911, 2.546, 18.038], [5.736, 1.375, 13.046], [0.181, 6.572, 14.202], [4.752, 0.874, 14.488], [5.865, 0.971, 16.018], [7.813, 10.409, 13.93], [7.655, 1.065, 15.309], [6.946, 2.894, 17.679], [5.711, 5.463, 20.065], [0.435, 9.245, 19.701], [8.82, 3.895, 13.957]]}, "structure_after_r2SCAN": {"cell_angstrom": [10.5, 10.5, 29.0], "elements": "O O O O O Si O Si O O O O Si O Si O Si O Si O O O O Si O Si Si Si O Si O O O Si O Si Si O Si Si O O Si O O Si O Si O O O O O O O Si Si O O O O Si O O O O O O Si O O Si O O O O Hf O Hf Hf Hf Hf O O O O O O O Hf O O O O O O Hf O Hf Hf O O O O O O Hf O O O O Hf O Hf O O O Hf O Hf O O O O Hf O O O O O Hf Hf Hf O O Hf Hf O O Hf O Hf Hf Hf O O O O Ti O O Ti O Ti O Ti O O O O Ti O O Ti O O Ti Ti", "tags": "111010001010100110011111111010010001111111010010001100111010000001000010112111222221212221211121221211112122112121212222221122122212111112112112111111111111111111111111", "positions_angstrom": [[6.056, 9.251, 9.689], [2.499, 7.577, 9.791], [6.037, 5.399, 11.257], [7.817, 4.798, 8.04], [9.653, 2.792, 12.468], [1.522, 1.25, 6.29], [5.402, 3.393, 7.783], [4.64, 0.647, 6.421], [10.25, 3.603, 15.086], [2.52, 8.545, 5.47], [4.112, 4.336, 9.832], [1.077, 5.396, 6.77], [4.946, 10.45, 9.438], [9.558, 6.74, 8.002], [8.636, 4.002, 6.884], [9.265, 1.054, 9.06], [2.61, 7.266, 11.351], [3.071, 0.876, 6.176], [10.462, 2.067, 8.643], [3.446, 8.327, 12.262], [1.703, 8.341, 14.186], [7.573, 7.034, 9.488], [4.004, 7.144, 18.258], [7.47, 4.599, 11.39], [10.405, 0.577, 11.353], [0.518, 7.557, 13.35], [3.309, 8.208, 13.886], [1.106, 8.886, 6.187], [6.942, 3.054, 11.306], [4.436, 5.568, 5.788], [0.708, 10.421, 5.727], [0.497, 2.728, 10.042], [4.964, 9.688, 5.787], [10.241, 6.297, 6.582], [1.336, 2.779, 5.684], [8.094, 8.629, 13.264], [4.516, 4.824, 11.305], [7.752, 0.659, 11.273], [6.429, 1.541, 11.535], [9.079, 0.248, 10.447], [3.37, 5.89, 11.654], [8.713, 4.965, 10.352], [2.011, 4.146, 6.316], [8.807, 9.217, 10.035], [1.316, 8.785, 7.814], [4.153, 4.334, 8.268], [5.252, 1.116, 10.514], [5.995, 3.208, 6.259], [0.04, 7.7, 5.804], [4.352, 5.691, 7.409], [1.089, 7.213, 11.876], [9.692, 8.452, 13.145], [7.597, 3.036, 6.153], [9.241, 5.176, 5.915], [3.359, 9.997, 9.555], [0.352, 2.153, 11.581], [7.382, 8.438, 10.252], [9.753, 3.099, 7.625], [7.288, 8.31, 11.897], [5.626, 4.54, 5.394], [3.855, 8.33, 7.708], [4.02, 8.399, 6.079], [4.667, 7.1, 5.342], [5.421, 1.825, 5.655], [1.115, 1.322, 7.835], [4.182, 9.419, 14.485], [2.792, 3.655, 7.67], [5.012, 0.698, 8.005], [2.661, 8.774, 8.731], [3.067, 4.83, 5.274], [4.293, 3.638, 12.386], [8.626, 5.834, 8.97], [7.534, 7.67, 14.451], [4.676, 4.552, 17.721], [2.361, 1.356, 23.623], [7.909, 4.919, 15.268], [4.106, 8.776, 19.55], [0.706, 9.902, 18.173], [7.61, 7.753, 23.196], [2.359, 5.167, 22.1], [0.61, 7.754, 23.198], [0.61, 2.503, 23.198], [7.611, 6.28, 21.808], [9.235, 0.636, 16.177], [0.61, 9.005, 21.613], [0.723, 1.951, 17.93], [0.611, 1.032, 21.808], [5.861, 6.608, 23.622], [0.611, 3.755, 21.615], [5.845, 6.209, 18.386], [9.358, 9.047, 23.569], [3.401, 1.631, 14.537], [5.917, 7.691, 19.779], [7.595, 7.399, 17.845], [9.359, 1.356, 23.622], [9.34, 4.826, 19.978], [4.111, 7.753, 23.199], [7.609, 1.031, 21.808], [6.535, 3.86, 16.223], [5.859, 5.167, 22.1], [2.413, 5.833, 16.725], [2.403, 4.97, 19.767], [7.58, 4.878, 17.995], [4.071, -0.47, 17.971], [2.36, 6.607, 23.624], [9.534, 6.458, 16.393], [5.859, -0.082, 22.097], [9.36, 6.606, 23.623], [5.814, -0.333, 19.93], [9.333, 7.688, 19.79], [4.108, 3.753, 21.617], [9.363, 6.184, 18.412], [7.61, 9.004, 21.612], [2.408, 0.875, 18.411], [4.108, 9.003, 21.614], [2.278, 7.778, 19.9], [2.358, 9.048, 23.572], [2.359, -0.082, 22.098], [0.61, 6.281, 21.809], [9.36, -0.082, 22.097], [5.86, 1.357, 23.622], [5.859, 3.799, 23.574], [9.416, -0.379, 19.954], [9.223, 2.325, 19.4], [7.61, 2.503, 23.198], [4.11, 1.031, 21.809], [0.656, 7.245, 18.293], [4.11, 6.28, 21.812], [7.608, 3.754, 21.615], [2.357, 3.798, 23.575], [7.529, 3.456, 19.476], [9.36, 5.167, 22.099], [7.606, 8.848, 19.503], [2.354, 2.444, 19.75], [5.836, 2.308, 19.74], [5.756, 0.849, 18.189], [4.153, 3.469, 19.418], [9.359, 3.796, 23.571], [2.469, -0.26, 20.025], [9.583, 0.699, 18.154], [5.86, 9.049, 23.571], [0.531, 3.43, 19.401], [0.662, 5.191, 15.736], [4.11, 2.502, 23.199], [7.597, 2.54, 14.742], [8.101, 4.932, 12.821], [0.319, 4.699, 17.864], [7.607, -0.206, 18.097], [3.954, 5.395, 15.66], [4.903, 3.914, 15.11], [5.908, 6.074, 16.273], [2.291, 6.389, 18.562], [3.878, 6.813, 14.512], [7.735, 6.63, 15.859], [2.426, 4.433, 14.694], [2.989, 3.112, 13.538], [1.712, 2.45, 12.414], [4.04, 2.027, 17.933], [5.798, 1.187, 13.01], [0.22, 6.181, 14.102], [4.828, 0.586, 14.421], [5.956, 0.644, 15.936], [7.835, 10.117, 13.883], [7.757, 0.77, 15.259], [7.069, 2.421, 17.577], [5.846, 4.89, 19.974], [0.545, 8.691, 19.601], [8.895, 3.66, 13.894]]}, "run_times": ["melt and quench of 2 cells with the learned potential PET-MAD, 64 runs (168 atoms): 2,288 to 5,323 s each on 4 vCPUs (AMD EPYC, Intel Xeon).", "r²SCAN relaxation, 128 runs (168 atoms): 71 to 881 s each on 16 vCPUs (AMD EPYC, Intel Xeon).", "HSE06 single point, 4 runs (168 atoms): 429 to 846 s each on 16 vCPUs (AMD EPYC, Intel Xeon)."]}